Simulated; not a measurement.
{"formula": "BiTeI", "space_group": "P2_1/m", "property": "point defect", "of": {"defect": "I on Te's site"}, "method": {"name": "HSE06 supercell at one k-point, with the atoms held where r²SCAN+rVV10 left them after a search in PBEsol, and corrected for its size", "program": "VASP 6.6.1, with our DFT code for the band gap and the permittivities, and pydefect 0.10.1 for the correction"}, "notes": ["Charges from +1 to −1 were calculated, in a supercell of 48 atoms whose images lie 13.5 Å apart. There, at one mean-value k-point, away from Γ, VASP relaxed eleven defect structures with PBEsol, and then, with r²SCAN+rVV10, the best at each charge that the defect held. A relaxation stops, often at its first step in the second functional, once it is predicted to gain under 4 meV more in the first or 8 meV in the second, and that gain is counted. One that runs out of steps may have up to 50 meV left. The size correction (after Kumagai and Oba) uses a static permittivity of 8 to 36 by axis.", "Only the nearest neighbours are listed, so longer bonds may be left out.", "The remaining notes are on the crystal's structure and ground state.", "Without spin–orbit coupling, the gap in r²SCAN+rVV10 of a compound of Pb, Bi or Po can be far wider than the real one, as it is in PbTe and Bi₂Te₃.", "With spin–orbit coupling a gap in r²SCAN+rVV10 is usually too narrow, so it needn't be nearer the real one than the gap without."], "values": {"host_band_gap_eV": 1.73, "stable_charges": [1, -1], "transition_levels": [{"charges": "+1/-1", "above_valence_band_eV": 1.47, "below_conduction_band_eV": 0.26}]}, "structure": {"cell": {"a": 6.97, "b": 4.36, "c": 7.677, "beta": 90.81}, "sites": [["Bi", "2e", 0.0129, 0.25, 0.2288], ["Te", "2e", 0.7359, 0.25, 0.9208], ["I", "2e", 0.273, 0.25, 0.5887]], "relaxed_in": "r²SCAN+rVV10", "starting_structure": "a calculated one from the Alexandria database"}, "ground_state": {"method": "r²SCAN+rVV10", "program": "our DFT code", "energy_above_hull_meV_per_atom": 10, "magnetic_order": "none"}, "notes_on_the_results": {"notes": ["VASP then ran HSE06 on four of the defect's structures and on the perfect cell, with the atoms held. Those are the states that were stable in r²SCAN or might become so, and the hybrid hasn't tested any other charge. The valence-band top is the perfect cell's highest level, moved by r²SCAN's step from its k-point to the true top, and the gap of 1.7 eV is HSE06's by our DFT code. These values leave out spin–orbit coupling, which narrows the ground state's gap by 1.02 eV.", "As the Fermi level rises through the gap, the defect's charge goes from +1 to −1. (+1/−1) lies 1.47 eV above the valence-band top and 0.26 eV below the conduction-band bottom. It takes more than one electron at once (negative U), and there the charge 0 lies 0.25 eV higher by a hydrogen-like estimate.", "Counting from the valence-band top, the study from r²SCAN+rVV10's energies, in the same gap, has (+1/−1) at 1.47 eV.", "At a charge of +1, it has 3 Bi at 3.20 Å, where Te had 3 Bi at 3.03 Å. At a charge of −1, it has 2 Bi at 3.02 to 3.37 Å, where Te had 3 Bi at 3.03 Å (of which 1 Bi is now 3.88 Å away), and lies 0.8 Å off the site.", "The remaining notes are on the crystal's structure and ground state.", "The crystal lies 10 meV per atom above another structure of this formula, one from the Materials Project in space group P3m1."], "on_the_method": {"known_error": "This sort of defect wasn't checked systematically, but donors' levels deeper than 0.1 eV were 0.3 eV from measured ones on average, and anion vacancies' 0.5 eV."}}, "run_times": {"this_property": ["Our DFT code, r²SCAN single point, 2 runs (6 atoms): 10 s (48 k-points) and 14 s (168 k-points) on 4 vCPUs (Intel Xeon).", "Our DFT code, r²SCAN single point with band energies, 4 runs (6 atoms): from 11 s (105 k-points, bands at 4 k-points) to 26 s (48 k-points, bands at 95 k-points) on 4 vCPUs (Intel Xeon), summing to 65 s.", "Our DFT code, HSE06 single point with band energies (6 atoms, 48 k-points, bands at 5 k-points): 60 s on 16 vCPUs (AMD EPYC).", "Our DFT code, r²SCAN DFPT Γ-point phonons, permittivity and Born charges with their ground state (6 atoms, 72 k-points, 270-point k-mesh for the density and further k-points of its own for the field's response): 55 s on 16 vCPUs (AMD EPYC).", "pydefect, finite-size charge corrections, 19 runs: 2 to 6 s each on 4 vCPUs (AMD EPYC), summing to 75 s.", "Its runs, timed or not, include those on the perfect crystal, and the semilocal search for the defect's structures."]}}